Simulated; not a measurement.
{"formula": "Li4MnNb2WO12", "space_group": "P1", "property": "effective masses", "method": {"name": "r²SCAN+U without spin–orbit coupling or phonons, as the bare bands' conductivity masses, averaged over each edge's carriers at 300 K", "program": "The DFT code and BoltzTraP2 26.3.1"}, "notes": ["A carrier's mass is the harmonic mean over directions.", "The distance to the next band is the least at one k-point, among the states within 0.1 eV of the edge.", "The moments are held in their order, which a real crystal may have lost at 300 K. Another order, even of nearly the same energy, can halve or double a heavy mass.", "The calculated cell is nearly 4 copies of a smaller one. That folds the bands, so the next band can be the same one, brought from another wavevector.", "These masses can depend strongly on the U, and with the same U two codes differed by a quarter in one of our tests. Real carriers in such a crystal may hop as small polarons, which are left out.", "The remaining notes are on the crystal's structure and ground state.", "In our tests on oxides, the gap in r²SCAN with a U missed measured ones by 0.5 eV on average, and was about as often too wide as too narrow.", "r²SCAN+U can choose the wrong magnetic order, or give one to a crystal that really has none."], "caution": "Some of these results are doubtful; see the notes after them.", "values": {"electron_mass_mₑ": 1.1, "electron_masses_by_direction_mₑ": {"at 9° from c": 0.63, "at 16° from [1−10]": 1.6, "at 18° from [110]": 1.9}, "electron_density_of_states_mass_mₑ": 1.7, "effective_density_of_conduction_states_at_300_K_per_cm3": 5.4e+19, "distance_to_the_next_conduction_band_of_its_spin_eV": 0.03, "hole_mass_mₑ": 5.3, "hole_masses_by_direction_mₑ": {"at 15° from [1−10]": 2.9, "at 18° from [110]": 5.2, "normal to the ab plane": 38}, "hole_density_of_states_mass_mₑ": 5.8, "effective_density_of_valence_states_at_300_K_per_cm3": 3.5e+20, "distance_to_the_next_valence_band_of_its_spin_eV": 0.01}, "structure": {"cell": {"a": 5.058, "b": 5.403, "c": 7.388, "alpha": 95.08, "beta": 90.04, "gamma": 90.44}, "sites": [["Li", "1a", 0, 0, 0], ["Li", "1a", 0.0057, 0.9917, 0.4639], ["Li", "1a", 0.4979, 0.5412, -0.0106], ["Li", "1a", 0.5077, 0.6668, 0.3862], ["Mn", "1a", 0.0022, 0.598, 0.1856], ["Nb", "1a", -0.0005, 0.5566, 0.6846], ["Nb", "1a", 0.5112, 0.1131, 0.2063], ["W", "1a", 0.5069, 0.0752, 0.7044], ["O", "1a", 0.1166, 0.6081, 0.9345], ["O", "1a", 0.1998, 0.8983, 0.2422], ["O", "1a", 0.1881, 0.2691, 0.6188], ["O", "1a", 0.31, 0.416, 0.2355], ["O", "1a", 0.3173, 0.7936, 0.6205], ["O", "1a", 0.37, 0.099, 0.9322], ["O", "1a", 0.6306, 0.0969, 0.4495], ["O", "1a", 0.6705, 0.4084, 0.7497], ["O", "1a", 0.7064, 0.7954, 0.1307], ["O", "1a", 0.8098, 0.2999, 0.123], ["O", "1a", 0.8118, 0.919, 0.7509], ["O", "1a", 0.8891, 0.6153, 0.4342]], "relaxed_in": "r²SCAN+U (U = 1.7 eV on Mn and 3 eV on W)", "starting_structure": "a calculated one from the Materials Project"}, "ground_state": {"method": "r²SCAN+U", "program": "dft", "energy_above_hull_meV_per_atom": 43, "magnetic_order": "antiferromagnetic"}, "notes_on_the_results": {"notes": ["The remaining notes are on the crystal's structure and ground state.", "The crystal's relaxation moved far from the starting structure."], "on_the_method": {"known_error": "We have no test on magnets or on bands as narrow as its holes', whose masses depend strongly on the functional and the U, and whose real carriers often hop as small polarons."}}, "run_times": {"this_property": ["r²SCAN+U single point with band energies, 5 runs (40 atoms, 96 k-points, spin-polarised): from 3.1 min (bands at 68 k-points) to 12 min (bands at 320 k-points) on 16 vCPUs, summing to 35 min.", "BoltzTraP2, band interpolation and Boltzmann transport (40 atoms, 24 bands, 590 irreducible k-points): 8 s on 4 vCPUs (AMD EPYC).", "Together these used 9.4 vCPU-hours."]}}